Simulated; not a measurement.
{"formula": "NaBa3Y3Si6O20", "space_group": "Ama2", "property": "band gap", "method": {"name": "HSE06, without phonons or spin–orbit coupling, but for the values that name the coupling", "program": "dft"}, "notes": ["HSE06's band edges were sought on its k-mesh, at points where the ground state's bands lie at or near their edges, and where its own levels pointed to a narrower gap. So a place that symmetry doesn't fix is usually taken from those bands, and is only rough.", "Coordinates of k are in the reciprocal axes of the conventional cell."], "values": {"band_gap_eV": 6.48, "gap_type": "indirect", "valence_top_at": "near k = (0, 0, 0.44)", "conduction_bottom_at": "Γ", "least_direct_gap_eV": 6.55, "least_direct_gap_at": "Γ", "band_gap_with_spin_orbit_eV": 6.48}, "structure": {"cell": {"a": 14.692, "b": 23.703, "c": 5.516}, "sites": [["Na", "4b", 0.25, 0.1113, -0.003], ["Ba", "4b", 0.25, 0.4199, 0.0658], ["Ba", "8c", 0.1135, 0.2567, 0.0655], ["Y", "4a", 0, 0, 0.6379], ["Y", "8c", 0.0305, 0.3905, 0.6417], ["Si", "4b", 0.25, 0.1894, 0.5463], ["Si", "4b", 0.25, 0.3214, 0.5949], ["Si", "8c", 0.0565, 0.1495, 0.6019], ["Si", "8c", 0.1384, 0.0003, 0.0762], ["O", "4b", 0.25, 0.0118, 0.0765], ["O", "4b", 0.25, 0.1895, 0.2596], ["O", "4b", 0.25, 0.2524, 0.6741], ["O", "4b", 0.25, 0.3235, 0.304], ["O", "8c", 0.0009, 0.3299, 0.3355], ["O", "8c", 0.0309, 0.1879, 0.3674], ["O", "8c", 0.0351, 0.0866, 0.5076], ["O", "8c", 0.0869, 0.0568, 0.9928], ["O", "8c", 0.1066, 0.4738, 0.8332], ["O", "8c", 0.1122, 0.4522, 0.3743], ["O", "8c", 0.1614, 0.3472, 0.732], ["O", "8c", 0.1646, 0.1575, 0.6779]], "relaxed_in": "r²SCAN", "starting_structure": "a calculated one from the Materials Project"}, "ground_state": {"method": "r²SCAN", "program": "dft", "energy_above_hull_meV_per_atom": 0, "band_gap_eV": 5.4, "magnetic_order": "none"}, "notes_on_the_results": {"notes": ["Spin–orbit coupling doesn't change the gap in r²SCAN on this structure, and so is taken not to change HSE06's."], "on_the_method": {"known_error": "In our tests on 19 crystals other than halides to which it gave over 6 eV, HSE06 missed the measured gap, mostly an edge of absorption, by 0.65 eV on average, and was usually too narrow."}}, "run_times": {"this_property": ["HSE06 single point with band energies (66 atoms, 6 k-points, bands at 5 k-points): 68 s on 32 vCPUs (Intel Xeon).", "r²SCAN+SOC single point with band energies (66 atoms, 10 k-points, with a search for the band edges over many further k-points): 11 min on 16 vCPUs (Intel Xeon).", "Together these used 3.6 vCPU-hours.", "Of these, the runs added for a study of the band edges with spin–orbit coupling (methods run: r²SCAN+SOC) used 3.0 vCPU-hours.", "A calculation may also rest on runs that weren't added for it."]}}